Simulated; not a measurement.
{"formula": "Li2Sr6Cd", "space_group": "Fmmm", "property": "magnetic ground state among collinear orders", "method": {"name": "r²SCAN", "program": "dft", "known_error": "On metals with no moment on V to Ni or in an f shell in our tests, it told rightly whether a magnet has a net moment or is an antiferromagnet in 4 of 7, gave moments to 7 of 18 that have no magnetic order, and made weak magnets' moments several times too large. Its competing phases and elements may have used any of our builds. Put on one zero, their energies agreed within 0.13 meV per atom in nine of ten, but about one magnetic run in fifty ended in another state."}, "notes": ["The moments are spins alone, and a site's is that within a sphere whose radius is about 0.4 of its atom's shortest bond.", "r²SCAN can give a metal moments that are too large, or that the real one lacks, and can choose the wrong order."], "caution": "Some of these results are doubtful; see the notes after them.", "values": {"magnetic_order": "antiferromagnetic", "kind_of_order_is_decided_in_this_method": true, "net_moment_μB_per_formula_unit": 0.0, "site_moments_μB": {"Cd": [0.09, -0.09]}, "list_of_orders": [{"order": "the ground state's order (spins opposed in all of the Cd–Cd pairs at 5.97 Å)", "energy_meV_per_magnetic_atom": -65}, {"order": "parallel spins", "energy_meV_per_magnetic_atom": 0}, {"order": "no moments", "energy_meV_per_magnetic_atom": 44}]}, "structure": {"cell": {"a": 5.963, "b": 14.529, "c": 17.839}, "sites": [["Li", "8i", 0, 0, 0.3297], ["Sr", "8h", 0, 0.3643, 0], ["Sr", "16m", 0, 0.1414, 0.1617], ["Cd", "4a", 0, 0, 0]], "relaxed_in": "r²SCAN", "starting_structure": "a calculated one from the Alexandria database"}, "ground_state": {"method": "r²SCAN", "program": "dft", "energy_above_hull_meV_per_atom": 12}, "notes_on_the_results": {"notes": ["By their coarse meshes of k-points, the list's energies can be several meV off.", "Spins are opposed in all of the Cd–Cd pairs at 5.96 Å and in half at 7.85 Å. The spins form alternating (111) layers, 5.3 Å apart.", "This is the lowest state found from six collinear starts. The list's distances and energies, per Cd, are from rougher runs with fewer k-points, on the structure relaxed from parallel spins. With the two compared states relaxed and with the full k-points, this state lies 12.0 meV per Cd below parallel spins.", "In its magnetic order, a distortion strains the crystal by up to 0.6% and shifts atoms by up to 0.01 Å, which is averaged out in the structure that is given.", "The list's differences are far larger than the final runs', so its states probably have other fillings of the orbitals, and those differences aren't couplings of the spins."]}}